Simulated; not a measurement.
{"formula": "Tl2Ba2CaCu2O8", "space_group": "I4/mmm", "property": "relaxed structure and ground state", "method": {"name": "vdW-DF3-opt2", "program": "VASP 6.6.1", "in_general": "The crystal is relaxed with density functional theory in VASP, a plane-wave PAW code, using vdW-DF3-opt2, a nonlocal van der Waals functional, with spin. DFT starts from a learned potential's guess (PET-MAD or PET-OMat) where that lies near the starting structure, and from the starting structure too where the guess goes far. A few collinear magnetic orders are tried wherever a moment survives, and the relaxation keeps the starting symmetry unless such an order lowers it. All this is at 0 K, for perfectly ordered crystals, without zero-point energy, spin–orbit coupling or a Hubbard U. VASP gives the energies, forces and stresses, and our own optimiser moves the atoms and the cell, with the stress corrected for the finite cutoff."}, "structure": {"cell": {"a": 3.843, "c": 29.87}, "sites": [["Tl", "4e", 0, 0, 0.2883], ["Ba", "4e", 0, 0, 0.1173], ["Ca", "2a", 0, 0, 0], ["Cu", "4e", 0, 0, 0.4498], ["O", "4e", 0, 0, 0.2184], ["O", "4e", 0, 0, 0.3564], ["O", "8g", 0, 0.5, 0.0518]], "relaxed_in": "vdW-DF3-opt2", "starting_structure": "a calculated one from the Materials Project", "before_relaxation": {"space_group": "I4/mmm", "cell": {"a": 3.889, "c": 30.404}, "sites": [["Tl", "4e", 0, 0, 0.2877], ["Ba", "4e", 0, 0, 0.1172], ["Ca", "2a", 0, 0, 0], ["Cu", "4e", 0, 0, 0.4494], ["O", "4e", 0, 0, 0.2193], ["O", "4e", 0, 0, 0.3544], ["O", "8g", 0, 0.5, 0.0521]]}}, "values": {"volume_Å3_per_atom": 14.71, "density_g_per_cm3": 7.37, "formation_energy_eV_per_atom": -1.705, "band_gap_eV": 0.0, "magnetic_order": "none"}, "notes_on_the_results": {"notes": ["Relaxed Tl₂Ba₂CaCu₂O₈: space group I4/mmm, 15 atoms in the primitive cell, 14.71 Å³ per atom, 7.37 g/cm³", "Neighbours: Tl has 6 O (1 at 2.03, 1 at 2.09 and 4 at 2.73 Å, the nearest two 180° apart). Ba has 9 O (4 at 2.74, 4 at 2.83 and 1 at 3.02 Å). Ca has 8 O at 2.47 Å [CaO₈ cube]. Cu has 5 O (4 at 1.92 and 1 at 2.79 Å) [CuO₄ square]. O1 has 5 Tl (1 at 2.09 and 4 at 2.73 Å) and 1 Ba at 3.02 Å. O2 has 1 Tl at 2.03 Å, 1 Cu at 2.79 Å and 4 Ba at 2.83 Å. O3 has 2 Cu at 1.92 Å (177° apart), 2 Ca at 2.47 Å and 2 Ba at 2.74 Å. The shortest Cu–Cu distance is 3.00 Å, Ca–Cu 3.10 Å, Ba–Cu 3.38 Å, Ba–Ca 3.50 Å, Tl–Tl 3.55 Å, Ba–Ba 3.84 Å, Ca–Ca 3.84 Å and Tl–Ba 3.92 Å.", "Formation energy: −1.705 eV per atom, from hcp Tl (space group P6_3/mmc), bcc Ba (space group Im-3m), fcc Ca (space group Fm-3m), fcc Cu (space group Fm-3m) and O₂ molecules.", "Magnetism: no moments. No lower state came from starting with parallel or opposed spins.", "Band gap (vdW-DF3-opt2): none, so it is a metal. The density of states at the Fermi level, averaged over about 0.1 eV, is 0.16 per eV per atom."]}, "run_times": {"this_calculation": ["VASP, vdW-DF3-opt2 single point, 12 runs: from 92 s (15 atoms, 81 k-points, spin-polarised, light settings) to 10 min (30 atoms, 50 k-points, spin-polarised, light settings) on 32 vCPUs, summing to 48 min.", "The learned potential PET-OMat, finite-difference Hessian to precondition DFT's relaxation, 2 runs (15 atoms): 12 to 13 s each on 4 vCPUs (AMD EPYC).", "VASP, vdW-DF3-opt2 relaxation, 2 runs (15 atoms): 4.7 min (81 k-points, 4 steps) and 4.8 min (200 k-points, 3 steps) on 32 vCPUs (AMD EPYC).", "VASP, vdW-DF3-opt2 single point with band energies (15 atoms, 200 k-points, bands at 74 k-points): 4.8 min on 32 vCPUs (AMD EPYC).", "Together these used 33 vCPU-hours."]}}